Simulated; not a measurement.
{"formula": "K4La3BiO8", "space_group": "R-3m", "property": "Bader charges", "method": {"name": "r²SCAN, with Bader's analysis of the density", "program": "our DFT code", "known_error": "In our tests on over 100 crystals, our DFT code's and VASP's mean charges of an element differed by 0.01 e in the median, and by about 0.3 e at most, in perchlorates, where our DFT code's match a calculation with all the electrons."}, "notes": ["A Bader charge is not an oxidation state: in a salt it's usually smaller, and in an alloy it also counts how the atoms share the space.", "Our own script averages the atoms' charges, and gives any maximum of the density on a bond between two like atoms of a non-metal or metalloid to those atoms.", "The values leave out spin–orbit coupling.", "The remaining notes are on the crystal's structure and ground state.", "With spin–orbit coupling a gap in r²SCAN is usually too narrow, so it needn't be nearer the real one than the gap without."], "values": {"mean_charges_e": {"K": 0.81, "La": 2.04, "Bi": 1.75, "O": -1.39}, "mean_basin_volumes_Å3": {"K": 19.7, "La": 19.2, "Bi": 19.7, "O": 17.0}}, "structure": {"cell": {"a": 7.361, "c": 18.676}, "sites": [["K", "3a", 0, 0, 0], ["K", "9e", 0.5, 0, 0], ["La", "9d", 0.5, 0, 0.5], ["Bi", "3b", 0, 0, 0.5], ["O", "6c", 0, 0, 0.2308], ["O", "18h", 0.1671, 0.8329, 0.1009]], "relaxed_in": "r²SCAN", "starting_structure": "a calculated one from the Alexandria database"}, "ground_state": {"method": "r²SCAN", "program": "our DFT code", "energy_above_hull_meV_per_atom": 28, "magnetic_order": "none"}, "notes_on_the_results": {"notes": ["The remaining notes are on the crystal's structure and ground state.", "Without spin–orbit coupling, a wide gap in r²SCAN of an oxide of Bi is typically within about 10% of the measured edge of absorption."]}, "run_times": {"this_property": ["Our DFT code, r²SCAN single point with Bader charges (16 atoms, 5×5×5 k-mesh): 13 s on 4 vCPUs (Intel Xeon)."]}}